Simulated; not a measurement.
{"formula": "Fe4Ni3Pt4", "space_group": "Immm", "property": "electric field gradients and quadrupole couplings", "method": {"name": "r²SCAN", "program": "our DFT code", "known_error": "These runs use our DFT code's usual PAW data, as the ground state did."}, "notes": ["The gradients are for atoms at rest. Vzz is the tensor's principal value of largest size. A coupling is the size of eQVzz/h, for the isotope's tabulated quadrupole moment Q (Stone, IAEA, INDC(NDS)-0833, 2021). A site's number counts its element's sites in the structure's order.", "Spin–orbit coupling is left out, which can move the gradients at and beside Pt. In our tests it moved some heavy elements' by next to nothing, and Bi's in Bi₂Se₃ by over half.", "The gradients are those of the magnetic state, whose order, uneven filling of the orbitals or slight distortion can give a site a gradient or an asymmetry that the structure's symmetry forbids. Where it makes a site's atoms differ, the largest is given. An NQR line leaves out the hyperfine field of that order, which would split it.", "The remaining notes are on the crystal's structure and ground state.", "r²SCAN puts the magnetic metals Cr, Fe and Co too low in energy beside many of their compounds, so one that has been made can seem unstable, most of all where that element is among its competing phases.", "r²SCAN can give a metal moments that are too large, or that the real one lacks, and can choose the wrong order."], "caution": "Some of these results are doubtful; see the notes after them.", "values": {"sites": {"Fe1": {"Vzz_1e21_V_per_m2": -1.05, "asymmetry": 0.72}, "Fe2": {"Vzz_1e21_V_per_m2": 0.95, "asymmetry": 0.21}, "Ni1": {"Vzz_1e21_V_per_m2": -3.91, "asymmetry": 0.23, "isotope": "61Ni", "quadrupole_coupling_size_MHz": 15.3, "highest_NQR_line_MHz": 7.73}, "Ni2": {"Vzz_1e21_V_per_m2": -3.4, "asymmetry": 0.94, "isotope": "61Ni", "quadrupole_coupling_size_MHz": 13.3, "highest_NQR_line_MHz": 7.59}, "Pt1": {"Vzz_1e21_V_per_m2": 9.24, "asymmetry": 0.43, "Vzz_axis": "along b"}, "Pt2": {"Vzz_1e21_V_per_m2": 6.35, "asymmetry": 0.61, "Vzz_axis": "along b"}}}, "structure": {"cell": {"a": 2.72, "b": 3.531, "c": 29.827}, "sites": [["Fe", "4i", 0, 0, 0.093], ["Fe", "4i", 0, 0, 0.2738], ["Ni", "2a", 0, 0, 0], ["Ni", "4i", 0, 0, 0.3663], ["Pt", "4i", 0, 0, 0.1811], ["Pt", "4i", 0, 0, 0.4538]], "relaxed_in": "r²SCAN", "starting_structure": "a calculated one from the Alexandria database"}, "ground_state": {"method": "r²SCAN", "program": "our DFT code", "energy_above_hull_meV_per_atom": 67, "magnetic_order": "ferromagnetic"}, "notes_on_the_results": {"notes": ["By Löwdin's projections in our DFT code, Pt1's d orbitals hold 9.07 electrons, and dxy + dx²−y² − (dxz + dyz)/2 − dz² is −0.04, with z along the axis of Vzz; Pt2's d orbitals hold 9.06 electrons, and dxy + dx²−y² − (dxz + dyz)/2 − dz² is −0.07, with z along the axis of Vzz. These counts move charge from anions to cations, so they compare only between sites with like neighbours, and to about 0.03 electron. A positive imbalance makes Vzz more positive, but uneven p orbitals, which aren't counted, often outweigh it.", "The gradient at Pt1 and Pt2 is what is left of large parts that cancel.", "The gradient at Ni1 and Ni2 is less sure than the known error says. In our repeats of gradients over 0.3 × 10²¹ V/m² that passed our other checks, our DFT code's and VASP's sizes differed by over a quarter at 17 of 48 sites of Ni, against 4% of the sites of most other elements.", "At Fe1, Fe2, Ni1 and Ni2, a coarser mesh of k-points may change the gradient by up to a quarter, or by 0.04 × 10²¹ V/m² where it is small.", "We haven't compared a gradient at Pt1 and Pt2 with measurement, so the known error doesn't cover it.", "Where the asymmetry is near 1, Vzz's sign and axis say little."]}, "run_times": {"this_property": ["Our DFT code, r²SCAN single point with electric field gradients, 3 runs (11 atoms, 1,568 k-points, spin-polarised): 81 s to 3.1 min each on 16 vCPUs (Intel Xeon), summing to 6.5 min.", "Our DFT code, r²SCAN search for the lowest filling of the orbitals with electric field gradients (11 atoms, 1,568 k-points, spin-polarised): 7.4 min on 16 vCPUs (Intel Xeon).", "Our DFT code, r²SCAN single point with electric field gradients on a coarser k-mesh as a check (11 atoms, 648 k-points, spin-polarised): 3.1 min on 4 vCPUs (Intel Xeon).", "Our DFT code, r²SCAN single point (11 atoms, 648 k-points, spin-polarised): 70 s on 16 vCPUs (AMD EPYC).", "Together these used 4.2 vCPU-hours."]}}